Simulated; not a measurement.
{"formula": "NaIn(IO3)4", "space_group": "P2_1/c", "property": "refractive index and optical absorption", "method": {"name": "r²SCAN+rVV10 by independent particles, moved to HSE06's gap, without excitons, local fields, phonons or spin–orbit coupling", "program": "dft", "known_error": "In our tests on 54 crystals with direct gaps over 1.2 eV, it missed the refractive index measured below the gap by 3% on average, while Abbe numbers were about a quarter too high, and absorption near the edge was often only half the measured."}, "notes": ["Local fields, which are strong in a molecule or a molecular ion, would lower the index most along its bonds, and can halve the birefringence. If p, d or f levels of I form a band edge, spin–orbit coupling mixes them, which can brighten a weak or forbidden transition, though not one that parity forbids, and can shrink the spread between polarisations.", "Coordinates of k are in the reciprocal axes of the conventional cell.", "The remaining notes are on the crystal's structure and ground state.", "The gap in r²SCAN+rVV10 is typically 20 to 30% too narrow, by our tests."], "caution": "Some of these results are doubtful; see the notes after them.", "structure": {"cell": {"a": 7.222, "b": 4.897, "c": 15.388, "beta": 101.09}, "sites": [["Na", "2a", 0, 0, 0], ["In", "2b", 0.5, 0, 0], ["I", "4e", 0.1672, 0.0753, 0.3371], ["I", "4e", 0.3169, 0.5125, 0.1413], ["O", "4e", 0.0469, 0.7336, 0.7066], ["O", "4e", 0.1026, 0.1615, 0.5953], ["O", "4e", 0.2448, 0.1799, 0.9277], ["O", "4e", 0.2978, 0.7436, 0.5481], ["O", "4e", 0.3279, 0.188, 0.2665], ["O", "4e", 0.496, 0.2118, 0.6078]], "relaxed_in": "r²SCAN+rVV10", "starting_structure": "a calculated one from the Materials Project"}, "values": {"refractive_index_at_long_wavelengths": 2.02, "electronic_permittivity": 4.07, "refractive_index_at_589_nm": 2.07, "refractive_index_at_589_nm_by_polarisation": {"along b": 1.99, "nearly perpendicular to the ab plane": 2.04, "at 6° from a": 2.19}, "birefringence_at_long_wavelengths": 0.186, "birefringence_at_589_nm": 0.203, "abbe_number": 25, "onset_of_direct_absorption_at_1_per_μm_eV": 4.69, "onset_above_band_gap_eV": 0.19, "onset_of_direct_absorption_at_10_per_μm_eV": 4.83, "direct_absorption_at_589_nm_per_μm": 0, "efficiency_of_an_ideal_solar_cell_0.5_μm_thick_by_direct_absorption_percent": 0.0}, "ground_state": {"method": "r²SCAN+rVV10", "program": "dft", "energy_above_hull_meV_per_atom": 0, "magnetic_order": "none"}, "notes_on_the_results": {"notes": ["Every transition is moved up by 0.87 eV, which makes the least direct gap 4.61 eV, as in HSE06. The band gap in HSE06 is 4.51 eV, and without phonons nothing is absorbed between the two.", "The transition across r²SCAN+rVV10's least direct gap, at a point near k = (0.47, 0.31, 0.02), is weak: its Kane energy 2|p|²/m is 0.11 eV, as a mean over polarisations. The first transition at that point whose mean Kane energy is 1 eV or more lies 0.35 eV higher.", "Some polarisation reaches 1 per μm at 4.64 eV, and at 4.74 eV all of them do, a spread of 0.10 eV. The first polarisation lies along b and the last at 39° from a, 90° apart.", "Up to 12 eV, the mean ε₂, smoothed by 0.1 eV, has peaks of 5.0 at 5.8 eV and 5.6 at 6.7 eV.", "Spin–orbit coupling, which is left out, narrows the least direct gap by 0.05 eV, and may move the onsets by as much.", "The onsets share the error of HSE06's gap. In our tests on crystals other than halides to which it gave 4 to 6 eV, HSE06 missed 14 measured band gaps by 0.4 eV on average, nearly always too narrow, and 28 edges of absorption by as much, either way."]}, "run_times": {"this_property": ["HSE06 single point with band energies (36 atoms, 12 k-points, bands at 9 k-points): 52 s on 16 vCPUs (AMD EPYC).", "r²SCAN+rVV10 single point with independent-particle optics (36 atoms, 36 k-points, 18-point k-mesh for the optics, 274 bands, k·p interpolation between the k-points): 52 s on 16 vCPUs (AMD EPYC).", "r²SCAN+rVV10 single point with independent-particle optics (36 atoms, 36 k-points, 1 k-point for the optics, 64 empty bands): 32 s on 16 vCPUs (AMD EPYC).", "Together these used 36 vCPU-minutes."]}}